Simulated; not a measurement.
{"formula": "Pb(XeF2)3(PF6)2", "space_group": "C2/m", "property": "effective masses", "method": {"name": "r²SCAN+rVV10 without spin–orbit coupling or phonons, as the bare bands' conductivity masses, averaged over each edge's carriers at 300 K", "program": "The DFT code and BoltzTraP2 26.3.1", "known_error": "We have no test on bands as narrow as its holes', whose masses depend strongly on the functional, and whose real carriers often hop as small polarons, while in our tests the electrons' masses of 12 semiconductors were 8% off HSE06's."}, "notes": ["The layers lie in the ab plane.", "A carrier's mass is the harmonic mean over directions.", "The distance to the next band is the least at one k-point, among the states within 0.1 eV of the edge.", "A density-of-states mass gives the effective density of states at 300 K, and can lie under the conductivity mass where a band isn't parabolic.", "Spin–orbit coupling on its heavy atoms can change the masses markedly.", "Coordinates of k are in the reciprocal axes of the conventional cell.", "The remaining notes are on the crystal's structure and ground state.", "Without spin–orbit coupling, the gap in r²SCAN+rVV10 of a halide of Tl or Pb is typically about 10% too narrow.", "With spin–orbit coupling a gap in r²SCAN+rVV10 is usually too narrow, so it needn't be nearer the real one than the gap without."], "caution": "The crystal's structure or ground state is in some doubt; see the notes after the results.", "structure": {"cell": {"a": 12.204, "b": 11.957, "c": 10.557, "beta": 99.57}, "sites": [["Pb", "4i", 0.2148, 0, 0.7191], ["P", "4e", 0.25, 0.25, 0], ["P", "4i", 0.2974, 0, 0.4022], ["Xe", "2a", 0, 0, 0], ["Xe", "2b", 0, 0.5, 0], ["Xe", "8j", 0.0563, 0.2383, 0.334], ["F", "4i", 0.0333, 0, 0.8187], ["F", "4i", 0.1842, 0, 0.475], ["F", "4i", 0.2153, 0, 0.2673], ["F", "4i", 0.3717, 0, 0.5463], ["F", "4i", 0.4052, 0, 0.3364], ["F", "4i", 0.4198, 0, 0.8174], ["F", "8j", 0.078, 0.1509, 0.6308], ["F", "8j", 0.1343, 0.2383, 0.0537], ["F", "8j", 0.1843, 0.3017, 0.8695], ["F", "8j", 0.1931, 0.321, 0.3064], ["F", "8j", 0.2037, 0.3657, 0.5931], ["F", "8j", 0.2329, 0.1233, 0.9382]], "relaxed_in": "r²SCAN+rVV10", "starting_structure": "a measured one from the Crystallography Open Database"}, "values": {"electron_mass_mₑ": 1.7, "electron_masses_by_direction_mₑ": {"at 2° from a": 0.92, "along b": 1.8, "at 2° from the normal to the ab plane": 7.2}, "electron_mass_within_layers_mₑ": 1.2, "electron_density_of_states_mass_mₑ": 2.3, "effective_density_of_conduction_states_at_300_K_per_cm3": 8.9e+19, "conduction_bottom_at": "zone-boundary point k = (0, 0, 0.5)", "distance_to_the_next_conduction_band_eV": 0.02, "hole_mass_mₑ": 3.1, "hole_masses_by_direction_mₑ": {"along b": 2.2, "at 3° from the normal to the bc plane": 2.8, "at 3° from c": 6.8}, "hole_mass_within_layers_mₑ": 2.5, "hole_density_of_states_mass_mₑ": 2.7, "effective_density_of_valence_states_at_300_K_per_cm3": 1.1e+20, "valence_top_at": "zone-boundary point k = (0, 0, 0.5)", "distance_to_the_next_valence_band_eV": 0.03}, "ground_state": {"method": "r²SCAN+rVV10", "program": "dft", "energy_above_hull_meV_per_atom": 0, "magnetic_order": "none"}, "notes_on_the_results": {"notes": ["The remaining notes are on the crystal's structure and ground state.", "The ground state's band edges weren't searched for again with spin–orbit coupling, so its gap with that may be too wide."]}, "run_times": {"this_property": ["r²SCAN+rVV10 single point with band energies, 5 runs (48 atoms, 18 k-points): from 25 s (bands at 24 k-points) to 2.5 min (bands at 320 k-points) on 16 vCPUs (AMD EPYC), summing to 7.6 min.", "BoltzTraP2, band interpolation and Boltzmann transport (48 atoms, 14 bands, 428 irreducible k-points): 5 s on 4 vCPUs (Intel Xeon).", "Together these used 2.0 vCPU-hours."]}}